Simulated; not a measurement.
{"series": "Ir(MeCp)* → Ir(cyclo[C(CH2)CHCHCHCH])* + H* (MeCp is methylcyclopentadienyl, C6H7), on the clean faces of conductors", "what_changes": "the face", "about": "These values are gathered from the members' own records, and the series may have further members that aren't given here. A pair of members is compared in the methods that have both. The methods disagree on it if two put it in opposite orders, each by more than any stated margin, and it's otherwise too close to tell if one is within that margin. Signs are counted likewise. A percentage is null where the mean size is within the margin. Agreement between methods doesn't show that they're right.", "quantities": [{"quantity": "the reaction's energy, in eV", "methods_and_checks": ["Plane-wave PAW DFT. rev-vdW-DF2 made the structures and vibrations, from starts that learned potentials proposed, and r²SCAN+rVV10, optB88-vdW and RPBE are single points on those structures. optB88-vdW is close kin to rev-vdW-DF2, so their agreement shows little, and RPBE has no dispersion, so it binds large fragments too weakly. A star marks what is adsorbed. Each fragment is alone in its cell on a clean face, where a film that grows is crowded and rough. Energies are electronic, with no zero-point energy unless they say so. Against 9 binding energies of H, O and small molecules on Ru, Rh and Ir, derived from measurements, the mean absolute error was 0.33 eV (29% of the mean size) in rev-vdW-DF2, 0.49 (43%) in r²SCAN+rVV10, 0.33 (29%) in optB88-vdW and 0.29 (25%) in RPBE. In rev-vdW-DF2, all of them were too strong. RPBE's error is mostly that of NH₃ and two alkanes, which it binds too weakly or not at all. In rev-vdW-DF2, 7 differences between them of over 0.2 eV (0.61 on average) were 25% off, and 100% had the right sign. So rev-vdW-DF2 missed our pass mark (0.2 eV and 25%, with differences under 50% off and 85% right in sign). Trends between faces are barely tested. No measured case had a halogen, a precursor or a large ligand, or was on Mo or a compound. In all 26 whole reactions that were checked against tabulated enthalpies (of metal halides, carbonyls and RuO₄), all four methods put the way from the gaseous precursor to the film too far uphill, by a mean 1.6 to 1.9 eV a molecule (47% to 57% of the mean size). Their spread doesn't show this error, and how it's shared among the steps is unknown."], "members": [{"member": "Ir(100)", "note": "Ir(cyclo[C(CH2)CHCHCHCH])* has a ring that lies on the slab, and holds its Ir by only one carbon, so it's well on the way to splitting.", "rev-vdW-DF2": -0.53, "r²SCAN+rVV10": -0.66, "optB88-vdW": -0.38, "RPBE": 0.29}, {"member": "Ir(111)", "rev-vdW-DF2": 0.12, "r²SCAN+rVV10": 0.01, "optB88-vdW": 0.18, "RPBE": 0.49}, {"member": "Ir(211)", "note": "Ir(cyclo[C(CH2)CHCHCHCH])* has a ring that lies on the slab, and holds its Ir by only one carbon, so it's well on the way to splitting.", "rev-vdW-DF2": -0.97, "r²SCAN+rVV10": -1.11, "optB88-vdW": -0.8, "RPBE": -0.55}], "agreement": {"margin": 0.05, "all methods but RPBE": {"on_each_member's_sign": {"agree": 2, "disagree": 0, "too_close_to_tell": 1}, "on_each_pair's_order": {"agree": 3, "disagree": 0}}, "all methods": {"on_each_member's_sign": {"agree": 1, "disagree": 1, "too_close_to_tell": 1}, "on_each_pair's_order": {"agree": 3, "disagree": 0}}, "r²SCAN+rVV10 against rev-vdW-DF2": {"on_each_member's_sign": {"agree": 2, "disagree": 0, "too_close_to_tell": 1}, "on_each_pair's_order": {"agree": 3, "disagree": 0}, "mean_difference": -0.127, "mean_absolute_difference_as_percent_of_the_mean_size": 23.5, "mean_absolute_difference_in_changes_between_members_as_percent_of_their_mean_size": 2.8}, "optB88-vdW against rev-vdW-DF2": {"on_each_member's_sign": {"agree": 3, "disagree": 0}, "on_each_pair's_order": {"agree": 3, "disagree": 0}, "mean_difference": 0.127, "mean_absolute_difference_as_percent_of_the_mean_size": 23.5, "mean_absolute_difference_in_changes_between_members_as_percent_of_their_mean_size": 10.1}, "RPBE against rev-vdW-DF2": {"on_each_member's_sign": {"agree": 2, "disagree": 1}, "on_each_pair's_order": {"agree": 3, "disagree": 0}, "mean_difference": 0.537, "mean_absolute_difference_as_percent_of_the_mean_size": 99.4, "mean_absolute_difference_in_changes_between_members_as_percent_of_their_mean_size": 41.3}}}, {"quantity": "the barrier, as the rise from the reactants to the highest of them, the top and the products, in eV", "methods_and_checks": ["Plane-wave PAW DFT. rev-vdW-DF2 made the structures and vibrations, from starts that learned potentials proposed, and r²SCAN+rVV10, optB88-vdW and RPBE are single points on those structures. optB88-vdW is close kin to rev-vdW-DF2, so their agreement shows little, and RPBE has no dispersion, so it binds large fragments too weakly. A star marks what is adsorbed. Each fragment is alone in its cell on a clean face, where a film that grows is crowded and rough. Energies are electronic, with no zero-point energy unless they say so. Against 15 barriers of small molecules on Ru, Rh, Ir and NiAl, derived from measurements (three are those of functionals that match molecular beams, one of them RPBE), the mean absolute error was 0.41 eV (46% of the mean size) in rev-vdW-DF2, 0.50 (55%) in r²SCAN+rVV10, 0.35 (39%) in optB88-vdW and 0.16 (18%) in RPBE. On average rev-vdW-DF2 put the 7 from the gas 0.56 eV (77%) too low, the 5 splittings on the surface 0.29 eV (31%) too low and the 3 recombinations 0.28 eV (22%) too high. In rev-vdW-DF2, 29 differences between them of over 0.2 eV (0.87 on average) were 58% off, and 86% had the right sign. So rev-vdW-DF2 missed our pass mark (0.2 eV and 25%, with differences under 50% off and 85% right in sign). RPBE met it. Trends between faces are barely tested. No measured case had a halogen, a precursor or a large ligand, or was on Mo or a silicide. In all 26 whole reactions that were checked against tabulated enthalpies (of metal halides, carbonyls and RuO₄), all four methods put the way from the gaseous precursor to the film too far uphill, by a mean 1.6 to 1.9 eV a molecule (47% to 57% of the mean size). Their spread doesn't show this error, and how it's shared among the steps is unknown."], "members": [{"member": "Ir(100)", "note": "Ir(cyclo[C(CH2)CHCHCHCH])* has a ring that lies on the slab, and holds its Ir by only one carbon, so it's well on the way to splitting. ", "rev-vdW-DF2": 0.58, "r²SCAN+rVV10": 0.55, "optB88-vdW": 0.75, "RPBE": 1.29}, {"member": "Ir(111)", "rev-vdW-DF2": 0.96, "r²SCAN+rVV10": 1.03, "optB88-vdW": 0.98, "RPBE": 1.1}, {"member": "Ir(211)", "note": "Ir(cyclo[C(CH2)CHCHCHCH])* has a ring that lies on the slab, and holds its Ir by only one carbon, so it's well on the way to splitting.", "rev-vdW-DF2": 0.59, "r²SCAN+rVV10": 0.53, "optB88-vdW": 0.7, "RPBE": 0.72}], "agreement": {"margin": 0.05, "all methods but RPBE": {"on_each_member's_sign": {"agree": 3, "disagree": 0}, "on_each_pair's_order": {"agree": 2, "disagree": 0, "too_close_to_tell": 1}}, "all methods": {"on_each_member's_sign": {"agree": 3, "disagree": 0}, "on_each_pair's_order": {"agree": 1, "disagree": 1, "too_close_to_tell": 1}}, "r²SCAN+rVV10 against rev-vdW-DF2": {"on_each_member's_sign": {"agree": 3, "disagree": 0}, "on_each_pair's_order": {"agree": 2, "disagree": 0, "too_close_to_tell": 1}, "mean_difference": -0.00667, "mean_absolute_difference_as_percent_of_the_mean_size": 7.5, "mean_absolute_difference_in_changes_between_members_as_percent_of_their_mean_size": 34.2}, "optB88-vdW against rev-vdW-DF2": {"on_each_member's_sign": {"agree": 3, "disagree": 0}, "on_each_pair's_order": {"agree": 2, "disagree": 0, "too_close_to_tell": 1}, "mean_difference": 0.1, "mean_absolute_difference_as_percent_of_the_mean_size": 14.1, "mean_absolute_difference_in_changes_between_members_as_percent_of_their_mean_size": 39.5}, "RPBE against rev-vdW-DF2": {"on_each_member's_sign": {"agree": 3, "disagree": 0}, "on_each_pair's_order": {"agree": 1, "disagree": 1, "too_close_to_tell": 1}, "mean_difference": 0.327, "mean_absolute_difference_as_percent_of_the_mean_size": 46.0, "mean_absolute_difference_in_changes_between_members_as_percent_of_their_mean_size": 152.6}}}]}